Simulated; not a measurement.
{"property": "capture of carriers at a defect's level", "host": "hexagonal La₂O₃", "formula": "La2O3", "space_group": "P-3m1", "defect": "Cu on a site of La", "symbol": "Cu_La", "level": "(+2/+1)", "series": ["Capture at the levels of Cu_La in hexagonal La₂O₃", "Capture at the (+2/+1) level of Cu_La in hexagonal La₂O₃, alone and with a neighbouring defect", "Capture at the (+2/+1) level of defects on a site of La in hexagonal La₂O₃", "Capture at the (+2/+1) level of Cu on a cation's site, in several hosts"], "method": "Every value is calculated by DFT, and not measured, in our plane-wave PAW DFT code. Each is under its method's name: the screened hybrid HSE06; DD-r²SCAN, which is r²SCAN with a share of 1/ε∞ = 0.225 of unscreened exact exchange; the middle-range hybrid HISS; or plain r²SCAN, whose gap is too narrow. The cell has 120 sites, on r²SCAN's lattice, with one mean-value k-point and smooth cutoffs centred on 510 eV (HSE06 and HISS) and 540 eV (DD-r²SCAN and r²SCAN). Each charge's start came from a search of many sites, shapes and spins in r²SCAN and HSE06. HSE06 relaxed those starts. To find two states that a downhill path joins, one charge's structure is then given the other charge and relaxed. Each method relaxed both states at those spins, and followed each along the line through the minima, with closed shells kept unpolarised. Lower electronic states were searched for at both minima's structures, and not at the other points. The points take a looser SCF tolerance than the default, which moved a test's energy by under 0.2 meV. Where the carrier leaves its orbital on the defect, the difference of the two curves is extended as a straight line. Levels have Kumagai and Oba's correction (Phys. Rev. B 89, 195205), and count from that method's own band edges. The ions beyond the cell are added, as a second vibration that a point charge displaces, to the relaxation energies, Huang–Rhys factors, light, barriers and cross-sections. Cross-sections follow Alkauskas, Yan and Van de Walle (Phys. Rev. B 90, 075202), on each method's anharmonic curves. All take HSE06's electron–phonon coupling with the bands within 26 meV of the edge, uncorrected for the cell's charge, and a point charge's Sommerfeld factor at HSE06's harmonic mean mass. That analysis is by our own code. There is no spin–orbit coupling, dispersion term, vibrational entropy or narrowing of the gap by vibrations.", "lab_check": {"result": "This kind missed most of the marks that were set before it was compared with measurements. Only its levels passed. The figures are HSE06's, mostly for Si, Ge and GaN, and no gate oxide or silicon nitride was checked.", "levels": "Passed in HSE06 and DD-r²SCAN, and missed in the other two. 55 of 57 were found, and missed by 0.13 eV on average (10% of the gap), and by up to 0.67. DD-r²SCAN's missed by 0.13, HISS's by 0.18 and r²SCAN's by 0.28. Differences within a host missed by 0.14 eV, which is 90% of their mean size, though those over 0.2 eV had the right sign in 93% of pairs. The only three in oxides (Ga₂O₃ and ZnO) were all about 0.4 eV too shallow (34 to 71% of their depth). HSE06's gaps of GaN and AlN are 8% too narrow, and the other hybrids' 5 to 16% too wide. Oxides' gaps may be further off.", "relaxation_energies": "Missed. 20 were too large by 0.17 eV on average (53% of the measured mean), as an offset and not a factor, and the other hybrids' were larger still. In GaN about 0.07 eV of that comes from how the measured ones are defined. Changes within a host were good to 28%, and those over 0.1 eV had the right sign in 96% of pairs. Ten phonon energies were 37% too low, largely as they leave out the ions beyond the cell.", "light": "Missed. All 16 energies were too low, by 0.45 eV on average (17%; DD-r²SCAN's missed by 12% and HISS's by 11%) and by up to 1.3 in ZnO, though changes over 0.2 eV within a host all had the right sign. Ten widths in GaN were within 11% on average, but their order was unreliable.", "cross_sections": "Missed badly. 30 of 44 got a value. The 16 that release under three times their relaxation energy were off by a median factor of 10, and by up to 10⁵. The other 14 were off by a median factor of about 6,000, and by up to 10¹⁰ or more, nearly all too low, as were all 7 at attractive centres.", "barriers": "Missed. The cross-sections' own had a value for only 11, which missed by 0.02 eV on average, or as much as their size. Of the 16 classical barriers on the curves, 8 were under 0.1 eV, and the rest were 0.12 to 2.3 eV. So a high barrier or a small cross-section here doesn't show that the real capture is slow."}, "known_error": "A random sample, of 69 levels of 25 defects, was repeated in HSE06 in a cell about twice as large, at one k-point. In gaps over 2 eV the levels moved by 0.3% of the gap on average, the relaxation energies by 1.5% of their mean and the barriers by 5% of theirs. In narrower gaps those were 1.3%, 7% and 27%, the last mostly in a few cases. Cross-sections typically moved under twofold, but at worst by over 10⁵ (in Ge). By the later, fuller set of those repeats, about one in nine distances between the minima, and one in seven Huang–Rhys factors, moved by 10% or more. Searching 26 crossings in all coordinates changed their barriers by about 20% of their mean, and lowered 5 by over 0.1 eV. In a small cell, VASP's HSE06 repeated 172 sums of the two relaxation energies to 0.3% of their mean in the wider gaps, and to 0.5% in the narrower. In one more it ended in another electronic state, and was 55% higher. A barrier that rests on an extended curve is rough. Searching 47 defects again, with three times the random moves, found a state that was over 0.1 eV lower at 5 of their 154 stable charges (3%), all in oxides.", "definitions": "Q is the mass-weighted distance along the straight line from the higher charge's minimum (x = 0) to the lower's (x = 1). A charge's relaxation energy is its energy at the other's structure above its own minimum. Its phonon energy is from the cell's curvature along Q about that minimum, and its Huang–Rhys factor counts the phonons in its relaxation. A barrier on the curves is the least classical energy at which the two states meet, with the carrier at its band's edge. Tunnelling or a crossing off the line can make a real activation energy far lower, and a repulsive centre's field adds to it. Marcus's is (released − λ)²/4λ, for the mean relaxation energy λ, where the two are within twofold. A capture is inverted if it releases more than the final charge's relaxation energy. Light's energies are vertical ones, between the level and that band's edge. They're given where they lie in the gap and both charges keep the carrier on the defect, and don't show that it glows. A width is at half height, for a Gaussian. It takes one vibration along the line for all those in the cell, and so is narrower than they would give wherever soft and stiff ones both take part. A cross-section is for direct capture by many phonons alone, into one final structure, and is the coefficient over √(3kT/m), with the density-of-states mass. It leaves out capture through excited or hydrogen-like states, other vibrations, Auger capture and light, so a real one can be far larger. The carrier is taken to be in its band, though many oxides trap holes by themselves. A host's atom between the sites, with an empty site beside it, has sometimes just swung aside by about 1 Å, with its bonds whole. A small v is a vacancy.", "notes_with_values_in_HSE06_unless_they_name_another_method": ["In this host HSE06 traps a hole with no defect, about 0.29 eV from its band's edge. So a defect binds one only by as much as its level is deeper than that.", "Some of these results are doubtful; see the notes after them."], "band_gap_eV": {"HSE06": 5.24, "DD-r²SCAN": 6.03, "HISS": 5.89, "r²SCAN": 4.23}, "level_above_valence_band_eV": {"HSE06": 0.52, "DD-r²SCAN": 1.06, "HISS": 1.09, "r²SCAN": -0.06}, "distance_between_the_minima_u½Å": {"HSE06": 3.72, "DD-r²SCAN": 3.68, "HISS": 3.75, "r²SCAN": 2.26}, "longest_move_of_an_atom_Å": {"HSE06": 0.18, "DD-r²SCAN": 0.18, "HISS": 0.19, "r²SCAN": 0.1}, "part_of_each_relaxation_energy_from_ions_beyond_the_cell_eV": 0.31, "states": [{"charge": 2, "net_spin_μB": 2, "structure_in_HSE06": "One Cu lies between the sites, with 4 O at 1.83 to 1.88 Å and 2 La at 3.21 to 3.22 Å. A 7-fold site of La is empty, 1.06 Å from the Cu.", "relaxation_is_a_rough_one_from_an_extended_curve_in": "HSE06, DD-r²SCAN and r²SCAN", "relaxation_energy_eV": {"HSE06": 0.94, "DD-r²SCAN": 1.05, "HISS": 1.11, "r²SCAN": 0.45}, "phonon_energy_meV": {"HSE06": 20, "DD-r²SCAN": 22, "HISS": 22, "r²SCAN": 15}, "Huang_Rhys_factor": {"HSE06": 36.0, "DD-r²SCAN": 39.0, "HISS": 41.0, "r²SCAN": 14.0}}, {"charge": 1, "net_spin_μB": 1, "structure_in_HSE06": "One Cu lies between the sites, with 4 O at 1.83 to 1.88 Å and 2 La at 3.21 Å. A 7-fold site of La is empty, 1.07 Å from the Cu.", "relaxation_energy_eV": {"HSE06": 1.13, "DD-r²SCAN": 1.17, "HISS": 1.23, "r²SCAN": 0.48}, "phonon_energy_meV": {"HSE06": 23, "DD-r²SCAN": 24, "HISS": 24, "r²SCAN": 20}, "Huang_Rhys_factor": {"HSE06": 40.0, "DD-r²SCAN": 41.0, "HISS": 43.0, "r²SCAN": 14.0}}], "electron_capture": {"reaction": "Cu_La(+2) + e⁻ → Cu_La(+1)", "centre": "attractive", "energy_released_eV": {"HSE06": 4.72, "DD-r²SCAN": 4.97, "HISS": 4.81, "r²SCAN": 4.29}, "barrier_rests_on_an_extended_curve_in": "HSE06, DD-r²SCAN, HISS and r²SCAN", "barrier_on_the_curves_eV": {"HSE06": "over 2.5", "DD-r²SCAN": "over 2.5", "HISS": "over 2.5", "r²SCAN": "over 2.5"}, "Marcus's_barrier_eV": {"HSE06": "over 2.5", "DD-r²SCAN": "over 2.5", "HISS": "over 2.5", "r²SCAN": "over 2.5"}, "emitted_light_eV": {"HSE06": 3.59, "DD-r²SCAN": 3.8, "HISS": 3.58, "r²SCAN": 3.8}, "its_width_at_0_K_eV": {"HSE06": 0.46, "DD-r²SCAN": 0.47, "HISS": 0.48, "r²SCAN": 0.36}, "doubts_on_the_cross_section": "In HSE06 the capture releases over three times its relaxation energy, where one vibration gives far too little, and other routes usually take over. The coupling along the line is very weak, as it is where symmetry forbids it, so other vibrations, or a band just past the edge, may carry the capture. The coupling is that of one of several orbitals of nearly the same energy, so the carrier's own may differ. An attractive centre often captures much faster through its hydrogen-like states.", "direct_multiphonon_cross_section_at_300_K_cm²": {"HSE06": "under 1e-24", "DD-r²SCAN": "under 1e-24", "HISS": "under 1e-24", "r²SCAN": "under 1e-24"}, "in_HSE06": {"coupling_eV_per_u½Å": 0.0004, "coupling_taken_at": "Cu_La(+2)", "Sommerfeld_factor_at_300_K": 13.0}}, "hole_capture": {"reaction": "Cu_La(+1) + h⁺ → Cu_La(+2)", "centre": "repulsive", "energy_released_eV": {"HSE06": 0.52, "DD-r²SCAN": 1.06, "HISS": 1.09, "r²SCAN": -0.06}, "barrier_rests_on_an_extended_curve_in": "HSE06, DD-r²SCAN and r²SCAN", "barrier_on_the_curves_eV": {"HSE06": 0.06, "DD-r²SCAN": 0.0, "HISS": 0.0}, "Marcus's_barrier_eV": {"HSE06": 0.06, "DD-r²SCAN": 0.0, "HISS": 0.0, "r²SCAN": 0.15}, "absorbed_light_that_frees_the_carrier_eV": {"HSE06": 1.65, "DD-r²SCAN": 2.23, "HISS": 2.31, "r²SCAN": 0.42}, "doubts_on_the_cross_section": "The coupling is that of one of several orbitals of nearly the same energy, so the carrier's own may differ.", "direct_multiphonon_cross_section_at_300_K_cm²": {"HSE06": 9.4e-18, "DD-r²SCAN": 7.8e-17, "HISS": 7.9e-17, "r²SCAN": 7.6e-20}, "its_range_among_the_hybrids_in_decades": 0.9, "in_HSE06": {"coupling_eV_per_u½Å": 0.0083, "coupling_taken_at": "Cu_La(+2)", "Sommerfeld_factor_at_300_K": 0.02, "coefficient_at_300_K_cm³_per_s": 7.3e-11, "cross_section_cm²": {"150 K": 1.6e-18, "450 K": 2.1e-17}, "its_activation_energy_near_300_K_eV": 0.06}}, "agreement_between_methods": {"the_level_lies": {"in the gap's lower half": "HSE06, DD-r²SCAN and HISS", "outside the gap": "r²SCAN"}, "the_lower_barrier_on_the_curves_is": {"the hole's": "HSE06, DD-r²SCAN, HISS and r²SCAN"}, "the_electron's_capture_is": {"inverted": "HSE06, DD-r²SCAN, HISS and r²SCAN"}, "the_hole's_capture_is": {"not inverted": "HSE06, HISS and r²SCAN", "inverted": "DD-r²SCAN"}, "range_of_λ_among_the_hybrids_as_percent_of_its_mean": 12}, "atoms_in_HSE06": {"orbital_that_takes_the_carrier": "By Löwdin's projections at x = 0.5 and one k-point, which can make like atoms differ, it has 72% on O7 (mostly p) and 6% on La10 (mostly p), and 8% on the half of the atoms that is furthest from the defect.", "bonds_and_near_distances_that_change_most_Å_from_+2_to_+1": ["O7–La10 2.669 → 2.410", "La10–O10 2.290 → 2.406", "O7–La8 2.778 → 2.672", "La5–O9 3.093 → 2.996", "O7–La6 2.730 → 2.645", "O7–La9 2.770 → 2.688"], "columns": "atom | place at x = 0, in Å from the defect's middle | move to x = 1, in Å | moments at x = 0 and 1, in μB | Bader charges likewise", "nearest_atoms": ["Cu1 | 0.42 -0.23 -0.22 | 0.00 0.01 -0.02 | 0.00 0.00 | 1.28 1.27", "O1 | 1.42 1.30 -0.29 | -0.01 0.02 0.00 | 0.02 0.02 | -1.23 -1.23", "O2 | -0.41 -1.87 -0.32 | 0.04 -0.01 -0.04 | 0.02 0.00 | -1.23 -1.23", "O3 | -0.25 0.16 -1.91 | -0.01 0.01 -0.01 | 0.00 0.00 | -1.23 -1.24", "O4 | 1.31 -0.76 1.35 | 0.01 0.01 -0.02 | 0.00 0.00 | -1.25 -1.25", "O5 | -2.49 1.44 -0.34 | -0.03 0.04 -0.05 | 0.05 0.02 | -1.34 -1.35", "O6 | -0.45 2.66 1.84 | -0.03 -0.01 -0.01 | 0.83 0.84 | -0.86 -0.87", "O7 | -2.54 -0.98 1.84 | -0.13 -0.09 0.08 | 0.84 0.00 | -0.86 -1.44", "La1 | 1.56 -3.20 0.23 | 0.01 0.01 -0.01 | 0.00 0.00 | 2.14 2.14", "La2 | 3.56 0.25 0.24 | 0.00 0.00 0.00 | 0.00 0.00 | 2.14 2.13", "La3 | -0.40 -2.02 -2.90 | 0.00 0.00 0.00 | 0.00 0.00 | 2.15 2.14", "La4 | 1.58 1.39 -2.90 | -0.01 0.02 0.00 | 0.00 0.00 | 2.15 2.14", "La5 | -2.27 1.30 -2.68 | -0.03 0.01 -0.02 | 0.00 0.00 | 2.15 2.15", "La6 | -0.44 -2.05 3.23 | -0.11 0.02 -0.04 | 0.00 0.00 | 2.16 2.16", "La7 | -2.43 1.40 3.26 | -0.03 -0.10 -0.05 | 0.01 0.00 | 2.16 2.16", "La8 | -2.38 -3.20 0.19 | 0.00 0.08 0.04 | 0.00 0.00 | 2.16 2.16", "La9 | -4.38 0.27 0.19 | 0.07 -0.05 0.04 | 0.01 0.00 | 2.13 2.14", "O8 | -2.42 -3.11 3.88 | 0.00 -0.09 0.08 | 0.02 0.00 | -1.39 -1.39", "La10 | -4.49 -2.09 3.28 | 0.09 0.04 -0.01 | 0.03 0.00 | 2.14 2.13", "O9 | -4.48 2.54 -4.46 | 0.03 -0.05 0.03 | 0.00 0.00 | -1.46 -1.47", "O10 | -6.39 -3.21 3.91 | -0.01 -0.01 0.02 | 0.02 0.00 | -1.38 -1.40"]}, "curves_in_HSE06": {"columns": "x | Q in u½Å | the cell's energy in eV above its own minimum, of Cu_La(+2) | of Cu_La(+1). Brackets mark a point that the curve leaves out, as one charge's electrons are changing their state there or before it, and a dash one that wasn't obtained.", "points": ["-1.89 | -7.05 | 2.603 | –", "-1.40 | -5.20 | 1.403 | –", "-0.92 | -3.43 | 0.604 | –", "-0.46 | -1.70 | 0.146 | (0.988)", "0.00 | 0.00 | 0.000 | 0.818", "0.25 | 0.93 | 0.042 | 0.468", "0.50 | 1.86 | 0.166 | 0.212", "0.75 | 2.79 | 0.359 | 0.054", "1.00 | 3.72 | (0.583) | 0.000", "1.40 | 5.23 | (0.775) | 0.150", "1.80 | 6.72 | – | 0.616", "2.19 | 8.17 | – | 1.420", "2.58 | 9.62 | – | 2.625"]}, "host_crystal": {"primitive_cell_Å": ["3.9352 0.0000 0.0000", "-1.9676 3.4080 0.0000", "0.0000 0.0000 6.1270"], "supercell_matrix": [[2, 4, 0], [2, -2, 0], [-1, -2, -2]], "nearest_image_Å": 13.6, "means_over_directions_in_r²SCAN": {"optical_permittivity": 4.45, "static_permittivity": 26.2, "mean_longitudinal_optical_phonon_meV": 64}, "masses_of_one_band_and_valley_in_HSE06": {"electron": {"density_of_states": 1.0, "harmonic_mean": 1.0}, "hole": {"density_of_states": 2.3, "harmonic_mean": 1.9}}}, "notes_on_the_results": {"notes_with_values_in_HSE06_unless_they_name_another_method": ["In Cu_La(+2), Cu has left its site.", "The search for starts, in HSE06 or r²SCAN, met a state well under its own lowest Cu_La(+2), at this charge or another, in which the host had rearranged further or another defect had formed. That state wasn't taken as a start.", "In Cu_La(+1), Cu has left its site.", "The search for starts, in HSE06 or r²SCAN, met a state well under its own lowest Cu_La(+1), at this charge or another, in which the host had rearranged further or another defect had formed. That state wasn't taken as a start.", "In r²SCAN the level lies outside the gap, so one of the two charges would give up its carrier to a band.", "With no defect, this host traps two holes in HSE06 as an O–O bond, and this level is little deeper than that, if at all. "]}, "run_times": ["HSE06 relaxation and search for lower electronic states in our DFT code, 3 runs (120 atoms): 37 to 45 s each on one H100.", "HSE06 in our DFT code: both charges' relaxations, the points of both curves, and the searches for lower electronic states (120 atoms): 308 s on one H100.", "HSE06 relaxation of the perfect supercell, and band edges in the primitive cell, in our DFT code (120 atoms): 19 s on one H200.", "HSE06 electron–phonon couplings with the band edges in our DFT code (120 atoms): 291 s on one H100.", "DD-r²SCAN in our DFT code: both charges' relaxations, the points of both curves, and the searches for lower electronic states (120 atoms): 422 s on one H100.", "DD-r²SCAN relaxation of the perfect supercell, and band edges in the primitive cell, in our DFT code (120 atoms): 19 s on one H200.", "HISS in our DFT code: both charges' relaxations, the points of both curves, and the searches for lower electronic states (120 atoms): 436 s on one H100.", "HISS relaxation of the perfect supercell, and band edges in the primitive cell, in our DFT code (120 atoms): 31 s on one H200.", "r²SCAN in our DFT code: both charges' relaxations, the points of both curves, and the searches for lower electronic states (120 atoms): 1,282 s on 32 vCPUs (AMD EPYC 9755).", "r²SCAN relaxation of the perfect supercell, and band edges in the primitive cell, in our DFT code (120 atoms): 18 s on 32 vCPUs (AMD EPYC)."]}